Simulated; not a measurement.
{"formula": "Na3WO4Cl", "space_group": "P4/nmm", "property": "elastic stiffness", "method": {"name": "r²SCAN, from the stresses under strains of about 1% with the atoms relaxed, at 0 K", "program": "dft", "known_error": "In our tests of r²SCAN on semiconductors and insulators without moments, the bulk modulus was typically 6% from the measured one (167 crystals), and the shear modulus 4%, mostly too high (57)."}, "notes": ["The constants are the independent ones, in Voigt's notation, with x along a and y in the plane of a and b.", "The first three moduli are a polycrystal's, as Hill's means of Reuss's and Voigt's bounds, and they give the sound speeds and the Debye temperature. The hydrostatic bulk modulus is a single crystal's, in the limit of zero pressure. The minimum conductivity is Cahill's estimate of what vibrations alone would carry in the same solid fully disordered, at high temperature, and isn't the crystal's.", "An elastically stable crystal can still have unstable vibrations.", "The values leave out spin–orbit coupling.", "The remaining notes are on the crystal's structure and ground state.", "In a wide-gap oxide of Ti, V, Nb, Ta, Mo or W, the gap in r²SCAN is typically 0 to 15% below the measured edge of absorption, by our tests."], "structure": {"origin_choice": 2, "cell": {"a": 7.466, "c": 5.31}, "sites": [["Na", "2c", 0.25, 0.25, 0.3536], ["Na", "4d", 0, 0, 0], ["W", "2b", 0.75, 0.25, 0.5], ["O", "8i", 0.25, 0.5593, 0.298], ["Cl", "2c", 0.25, 0.25, 0.8386]], "relaxed_in": "r²SCAN", "starting_structure": "a measured one from the Crystallography Open Database"}, "values": {"bulk_modulus_GPa": 40.0, "shear_modulus_GPa": 24.1, "young_modulus_GPa": 60.2, "poisson_ratio": 0.25, "elastically_stable": true, "elastic_constants_GPa": {"C11": 79.2, "C12": 21.4, "C13": 22.2, "C33": 70.2, "C44": 21.3, "C66": 24.4}, "density_g_per_cm3": 3.95, "hydrostatic_bulk_modulus_GPa": 39.9, "bulk_modulus_bounds_GPa": [39.9, 40.0], "shear_modulus_bounds_GPa": [23.9, 24.3], "universal_anisotropy_index": 0.07, "bulk_over_shear_modulus": 1.66, "young_moduli_along_x_y_z_GPa": [69.3, 69.3, 60.4], "linear_compressibilities_along_x_y_z_per_TPa": [7.9, 7.9, 9.25], "longitudinal_sound_speed_km_per_s": 4.27, "transverse_sound_speed_km_per_s": 2.47, "mean_sound_speed_km_per_s": 2.74, "debye_temperature_K": 321, "minimum_lattice_thermal_conductivity_W_per_m_K": 0.79}, "ground_state": {"method": "r²SCAN", "program": "dft", "energy_above_hull_meV_per_atom": 3, "magnetic_order": "none"}, "run_times": {"this_property": ["r²SCAN relaxation in a fixed cell for the elastic constants, 5 runs (18 atoms, 72 k-points): from 11 s (3 steps) to 20 s (5 steps) on 16 vCPUs (AMD EPYC), summing to 75 s."]}}